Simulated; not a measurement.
{"property": "core-level binding energies and their shifts (XPS)", "surface": "α-cristobalite SiO₂(101) with 4.9 single silanols per nm²", "species": "What this step leaves on the surface.", "step": "Next cycle's ligand exchange, on α-cristobalite SiO₂(101) with 4.9 single silanols per nm²: first LaCp₃ binds at O–H and loses Cp as CpH; then H₂O replaces the grafted group's Cp with OH, releasing CpH (twice); and in this step HfCl₄ binds at the grafted group's O–H and loses Cl as HCl", "equation": "La–O–H* + HfCl₄ → La–O–HfCl₃* + HCl", "notation": "A star marks what is bound to the surface. The atoms before a grafted atom count the surface's hydrogens that its ligands have taken, and it may be bonded to more. Cp is cyclopentadienyl.", "molecules": ["LaCp₃, tris(cyclopentadienyl)lanthanum", "H₂O, water", "HfCl₄, hafnium tetrachloride", "HCl, hydrogen chloride"], "structure_from": "r²SCAN+rVV10 in our DFT code relaxed it, after a search with a learned potential. Nothing here shows that the step occurs, and the product may have lower forms.", "series": ["Core levels after a step on α-cristobalite SiO₂(101) with 4.9 single silanols per nm²: first LaCp₃ binds at O–H and loses Cp as CpH; then H₂O replaces the grafted group's Cp with OH, releasing CpH (twice); and in this step MCl₄ binds at the grafted group's O–H and loses Cl as HCl, changing the central atom M", "Core levels after a step on α-cristobalite SiO₂(101) with 4.9 single silanols per nm²: first LaCp₃ binds at O–H and loses Cp as CpH; then H₂O replaces the grafted group's Cp with OH, releasing CpH (twice); and in this step HfL₄ binds at the grafted group's O–H and loses L as HL, changing the ligand L", "Core levels after a step on α-cristobalite SiO₂(101) with 4.9 single silanols per nm², at a grafted M–OH: HfCl₄ binds at O–H and loses Cl as HCl, changing the hydroxide or amide that is grafted beneath"], "slab": "The slab was cut from the bulk crystal, with two sheets of tetrahedra. Its lowest layers are held at the bulk's places, and their cut bonds are capped with H. Its top was annealed with the learned potential PET-MAD-S 1.6, and r²SCAN+rVV10 then chose among several forms. Here its cell has 66 O, 32 Si, 16 H, La, Hf and 3 Cl in all, on 1.63 nm², which makes 0.61 of the added species per nm².", "definition": "A binding energy is the energy that takes one electron out of that atom's core shell, with the other electrons relaxed and the nuclei held, as in the main line of an X-ray photoelectron spectrum (XPS). It counts from the clean face's vacuum level, with the substrate's own lines held where they are on the clean face, as spectra are aligned in practice. A measured spectrum counts from the sample's Fermi level, and so lies several eV lower, so it's the distances between the lines here, the substrate's included, that compare with one. A shift is this line less the other, so that a positive one is a higher binding energy. Its initial-state part is the change in the depth of the shell's Kohn–Sham level without a hole, and its final-state part is the rest, which is negative where the hole is better screened. Satellites, multiplets and vibrations are left out.", "method": "Plane-wave PAW DFT in VASP 6.6.1, in r²SCAN, HSE06 and PBEsol, all on that one structure, with a cutoff of 450 eV, real-space projectors, Gaussian smearing of 0.05 eV, the Γ point, and the Coulomb kernel cut off across the vacuum. The PAW files are O, Si_GW, H, La, Hf_sv_GW and Cl_GW. Each energy is the difference of two self-consistent total energies, with and without the hole (ΔSCF). The hole is spherical and has no spin, and the rest of the core is frozen. The runs have no spin. The electron leaves the slab. Our own classical correction turns the thin slab, with a hole in every cell, into a thick solid with one hole. It treats the hole as a charge in a layered dielectric (after Komsa and Pasquarello, Phys. Rev. Lett. 110, 095505, 2013), whose permittivity is the slab's own answer to a field in r²SCAN. With a hole the bands' fillings are held, with few or no empty bands, so VASP's warnings of too few bands and of their order are expected. The energy is minimised until a step gains under 3 meV, or for at most 16 steps (twice, if those still gain over 30), in PBEsol from the ground state's orbitals, and then in each other functional from the last one's. That aims at the state which grows out of the ground state, though where the hole pulls an empty level down, electrons can drift into it. Charges are Bader's, from critic2, and count the hole's own. They're only a rough guide to a shift, since a hole makes its atom's basin swell, and the border between two atoms of one element moves easily. So a species' gain of Bader electrons overstates what the hole draws from the slab, most of all where its atom is bonded to the surface. A bond here is a distance within about 0.4 Å of the sum of two covalent radii.", "scale": "The calculation gives only differences, so each functional is made to match one measured line of each element, which no shift depends on: Hf 4f7/2 at 14.2 eV from the Fermi level in hafnium (as given by the X-Ray Data Booklet), with HSE06 made to match r²SCAN on HfCl4 gas instead; Cl 2p3/2 at 207.39 eV in HCl gas (as given by Beach, 1985); O 1s at 539.9 eV in H2O gas (as given by Ozaki et al., 2016); Si 2p3/2 at 107.1 eV in SiH4 gas (our estimate from the 107.3 eV that Ozaki et al., 2016 give for Si 2p, which we take for the doublet's centre). ", "known_errors": "Our lab check was on OH, water and small molecules on oxides, half of them on TiO₂. r²SCAN missed 14 measured shifts between two lines of one element in one sample by 0.30 eV on average, or 11% of their mean size (HSE06 by 0.31 eV and PBEsol by 0.29 eV), and by 1.1 at most, and had the right sign in 14 of the 14 of 0.2 eV or more. It missed 4 distances between lines of unlike elements by 0.34 eV on average, or 0.16% (HSE06 by 0.26 eV and PBEsol by 0.53 eV), and by 0.5 at most. That met our own marks. It had no case like this one, with such a species on this sort of substrate, so these values' errors may be larger. A transition metal's own line in a compound is less sure: r²SCAN missed 6 measured shifts of Ti, Cr, Fe and Co between gases by 0.45 eV on average, or 18% (HSE06 by 0.30 eV). The scale of Hf is set in a metallic crystal, and carries over to other materials less well. On such scales r²SCAN's binding energies of gases were off from measurements by -0.1 to +0.1 eV for Sn, -1.2 to -0.3 eV for Ti, -1.1 to -0.3 eV for Cr, +0.3 to +0.4 eV for Fe and +0.2 to +0.9 eV for Co (at most 0.3%), and no other element was tested. A distance between such a line and another element's has that error too, and shifts between like compounds should be surer. On the molecules by which we chose the PAW files, r²SCAN's shifts differed on average from those of all-electron PySCF, whose whole core relaxes, by 0.04 eV for Hf (2%; 3 molecules; 0.25 eV in the final-state part alone), 0.09 eV for Cl (3%; 7 molecules; 0.03 eV in the final-state part alone), 0.03 eV for O (2%; 8 molecules; 0.05 eV in the final-state part alone) and 0.18 eV for Si (7%; 6 molecules; 0.11 eV in the final-state part alone). In tests on a few insulators and semiconductors, a line moved by 0.03 eV on average and 0.16 at most with the holes twice as far apart, at the same coverage (21 holes, in PBEsol); by 0.03 eV on average and 0.10 at most with a thicker slab (9 holes, in PBEsol); by 0.01 eV on average and 0.08 at most with a finer k-mesh (15 holes, in PBEsol); by 0.03 eV on average and 0.13 at most with a cutoff of 600 eV and exact projectors (9 holes, in r²SCAN). Between our thin slabs of one compound, the distance of the substrate's own lines from each other varies by up to about 0.4 eV (0.7 in SrTiO₃). No shift of a surface species from a free molecule was checked against measurements, and such a one also has the error of the face's vacuum level. The lines are for this coverage, and include the field of the species in the other cells. In three PBEsol tests outside metals, a quarter of the coverage moved a line by 0.14 to 0.37 eV, or 14 to 27% of the species' change to the vacuum level. A line also depends on its structure: bonds 0.02 Å shorter moved one molecule's Hf 4f by 0.22 eV.", "doubts_on_the_structure": ["Each line's atom is described by its bonds in the structure that was used."], "not_calculated": "La's line, which charge transfer splits in two.", "substrate": {"about": "Its own lines are of a hole on one atom near the clean slab's middle, which is only 4 Å under its outermost atoms, moved by their initial-state shifts to the mean of that element's atoms there.", "binding_energy_eV": {"Si 2p3/2": {"r²SCAN": 108.64, "HSE06": 108.69, "PBEsol": 108.4}, "O 1s": {"r²SCAN": 537.97, "HSE06": 537.95, "PBEsol": 537.94}}, "electronic_permittivity_in_the_slab's_middle_in_r²SCAN": 2.2, "change_of_the_vacuum_level_from_the_clean_face's_in_r²SCAN_eV": -0.17}, "lines": [{"line": "Hf 4f7/2", "atom": "Hf1", "which_is": "Hf in Cl3H3HfLaO2, bonded to O and 3 Cl, and to O of the surface", "atoms_like_it_with_itself": 1, "bond_lengths_ang": {"O": [2.09], "Cl": [2.31, 2.38, 2.4], "surface O": [2.03]}, "height_over_the_clean_face's_outermost_heavy_atom_ang": 2.0, "binding_energy_eV": {"r²SCAN": 23.26, "HSE06": 23.3, "PBEsol": 22.82}, "shifts": [{"from": "free HfCl4's Hf bonded to 4 Cl", "eV": {"r²SCAN": -1.01, "HSE06": -0.97, "PBEsol": -1.06}, "initial-state_part_in_r²SCAN_eV": -0.39, "final-state_part_in_r²SCAN_eV": -0.62}], "in_r²SCAN": {"bader_charge_without_and_with_the_hole_e": [2.48, 2.53], "species'_gain_of_bader_electrons_with_the_hole": 0.22, "correction_for_the_hole's_images_already_included_eV": 2.27}}, {"line": "Cl 2p3/2", "atom": "Cl2", "which_is": "Cl in Cl3H3HfLaO2, bonded to Hf", "atoms_like_it_with_itself": 2, "bond_lengths_ang": {"Hf": [2.38]}, "height_over_the_clean_face's_outermost_heavy_atom_ang": 3.9, "binding_energy_eV": {"r²SCAN": 204.65, "HSE06": 204.69, "PBEsol": 204.64}, "shifts": [{"from": "free HfCl4's Cl bonded to Hf", "eV": {"r²SCAN": -1.48, "HSE06": -1.45, "PBEsol": -1.49}, "initial-state_part_in_r²SCAN_eV": -0.92, "final-state_part_in_r²SCAN_eV": -0.56}], "in_r²SCAN": {"bader_charge_without_and_with_the_hole_e": [-0.66, 0.08], "species'_gain_of_bader_electrons_with_the_hole": 0.14, "range_of_the_like_atoms'_initial-state_shifts_from_this_one_eV": [0.0, 0.14], "correction_for_the_hole's_images_already_included_eV": 2.38}}, {"line": "Cl 2p3/2", "atom": "Cl3", "which_is": "Cl in Cl3H3HfLaO2, bonded to Hf", "atoms_like_it_with_itself": 1, "bond_lengths_ang": {"Hf": [2.31]}, "height_over_the_clean_face's_outermost_heavy_atom_ang": 2.6, "binding_energy_eV": {"r²SCAN": 205.15, "HSE06": 205.19, "PBEsol": 205.12}, "shifts": [{"from": "free HfCl4's Cl bonded to Hf", "eV": {"r²SCAN": -0.98, "HSE06": -0.96, "PBEsol": -1.02}, "initial-state_part_in_r²SCAN_eV": -0.36, "final-state_part_in_r²SCAN_eV": -0.62}], "in_r²SCAN": {"bader_charge_without_and_with_the_hole_e": [-0.59, 0.12], "species'_gain_of_bader_electrons_with_the_hole": 0.12, "correction_for_the_hole's_images_already_included_eV": 2.3}}, {"line": "O 1s", "atom": "O4", "which_is": "O in Cl3H3HfLaO2, bonded to 2 H and La", "atoms_like_it_with_itself": 1, "bond_lengths_ang": {"H": [0.96, 0.97], "La": [2.61]}, "hydrogen_bonds": ["donated to O, 2.22 Å from the H"], "height_over_the_clean_face's_outermost_heavy_atom_ang": 1.5, "binding_energy_eV": {"r²SCAN": 540.08, "HSE06": 540.12, "PBEsol": 539.95}, "shifts": [{"from": "the substrate's own line", "eV": {"r²SCAN": 2.1, "HSE06": 2.17, "PBEsol": 2.0}, "initial-state_part_in_r²SCAN_eV": 1.09, "final-state_part_in_r²SCAN_eV": 1.01}, {"from": "free H2O's O bonded to 2 H", "eV": {"r²SCAN": 0.18, "HSE06": 0.22, "PBEsol": 0.05}, "initial-state_part_in_r²SCAN_eV": 1.67, "final-state_part_in_r²SCAN_eV": -1.49}], "in_r²SCAN": {"bader_charge_without_and_with_the_hole_e": [-1.28, -0.8], "species'_gain_of_bader_electrons_with_the_hole": 0.12, "correction_for_the_hole's_images_already_included_eV": 2.18}}, {"line": "O 1s", "atom": "O5", "which_is": "O in Cl3H3HfLaO2, bonded to H, Hf and La", "atoms_like_it_with_itself": 1, "bond_lengths_ang": {"H": [0.96], "Hf": [2.09], "La": [2.47]}, "height_over_the_clean_face's_outermost_heavy_atom_ang": 2.6, "binding_energy_eV": {"r²SCAN": 538.09, "HSE06": 538.13, "PBEsol": 538.06}, "shifts": [{"from": "the substrate's own line", "eV": {"r²SCAN": 0.12, "HSE06": 0.18, "PBEsol": 0.11}, "initial-state_part_in_r²SCAN_eV": 0.33, "final-state_part_in_r²SCAN_eV": -0.21}, {"from": "free H2O's O bonded to 2 H", "eV": {"r²SCAN": -1.81, "HSE06": -1.77, "PBEsol": -1.84}, "initial-state_part_in_r²SCAN_eV": 0.91, "final-state_part_in_r²SCAN_eV": -2.72}], "in_r²SCAN": {"bader_charge_without_and_with_the_hole_e": [-1.33, -0.83], "species'_gain_of_bader_electrons_with_the_hole": 0.17, "correction_for_the_hole's_images_already_included_eV": 2.29}}, {"line": "O 1s", "atom": "O6", "which_is": "surface O bonded to Si, and to Hf and La of the species", "atoms_like_it_with_itself": 1, "bond_lengths_ang": {"Si": [1.62], "species Hf": [2.03], "species La": [2.73]}, "height_over_the_clean_face's_outermost_heavy_atom_ang": 0.2, "binding_energy_eV": {"r²SCAN": 537.48, "HSE06": 537.49, "PBEsol": 537.48}, "shifts": [{"from": "the substrate's own line", "eV": {"r²SCAN": -0.5, "HSE06": -0.46, "PBEsol": -0.46}, "initial-state_part_in_r²SCAN_eV": 0.18, "final-state_part_in_r²SCAN_eV": -0.68}], "in_r²SCAN": {"bader_charge_without_and_with_the_hole_e": [-1.48, -0.85], "correction_for_the_hole's_images_already_included_eV": 2.13}}, {"line": "O 1s", "atom": "O7", "which_is": "surface O bonded to 2 Si, and to La of the species", "atoms_like_it_with_itself": 1, "bond_lengths_ang": {"Si": [1.65, 1.65], "species La": [2.75]}, "height_over_the_clean_face's_outermost_heavy_atom_ang": -1.7, "binding_energy_eV": {"r²SCAN": 538.43, "HSE06": 538.43, "PBEsol": 538.39}, "shifts": [{"from": "the substrate's own line", "eV": {"r²SCAN": 0.45, "HSE06": 0.47, "PBEsol": 0.45}, "initial-state_part_in_r²SCAN_eV": 0.71, "final-state_part_in_r²SCAN_eV": -0.26}], "in_r²SCAN": {"bader_charge_without_and_with_the_hole_e": [-1.62, -0.92], "correction_for_the_hole's_images_already_included_eV": 2.0}}, {"line": "O 1s", "atom": "O8", "which_is": "surface O bonded to Si, and to La of the species", "atoms_like_it_with_itself": 2, "bond_lengths_ang": {"Si": [1.59], "species La": [2.22]}, "height_over_the_clean_face's_outermost_heavy_atom_ang": 0.0, "binding_energy_eV": {"r²SCAN": 536.25, "HSE06": 536.24, "PBEsol": 536.34}, "shifts": [{"from": "the substrate's own line", "eV": {"r²SCAN": -1.72, "HSE06": -1.72, "PBEsol": -1.6}, "initial-state_part_in_r²SCAN_eV": -1.16, "final-state_part_in_r²SCAN_eV": -0.56}], "in_r²SCAN": {"bader_charge_without_and_with_the_hole_e": [-1.5, -0.85], "range_of_the_like_atoms'_initial-state_shifts_from_this_one_eV": [0.0, 0.07], "correction_for_the_hole's_images_already_included_eV": 2.07}}], "agreement_of_the_functionals": {"shifts_whose_sign_they_agree_on": 9, "shifts_whose_sign_they_disagree_on": 0, "other_shifts_within_0.1_eV_of_zero_in_one_or_more": 1, "their_mean_span": "0.09 eV, or 8% of the shifts' mean size"}, "clean_face's_top_atoms'_binding_energies_in_r²SCAN_eV": ["O bonded to H and Si, 0.3 Å deep: 538.52", "O bonded to 2 Si, 1.3 Å deep: 538.13", "O bonded to 2 Si, 1.9 Å deep: 538.04", "O bonded to 2 Si, 2.9 Å deep: 537.98"], "structure": {"about": "In Å, with z along the outward normal. The atoms with lines are numbered, and the rest of the species and the slab's nearest atoms follow.", "cell_ang": [[12.857, 0.0, 0.0], [-2.052, 12.692, 0.0], [0.0, 0.0, 23.0]], "atoms": ["Hf1 0.00 0.00 0.00", "Cl2 0.72 1.26 1.89", "Cl3 -0.07 -2.23 0.62", "O4 -6.00 1.04 -0.52", "O5 -1.88 0.71 0.57", "O6 -0.95 0.16 -1.79", "O7 -2.21 1.25 -3.68", "O8 -4.39 2.91 -1.98", "La -3.50 1.01 -1.27", "H -6.48 0.23 -0.72", "H -6.46 1.73 -1.03", "H -1.88 1.04 1.47", "Cl 2.15 0.27 -1.04", "Si -4.38 3.68 -3.37", "Si -0.74 0.57 -3.34", "Si -3.30 1.32 -4.92", "O -4.40 -0.64 -2.38", "O -8.22 2.44 -2.18", "H -8.92 2.10 -1.61", "O -4.22 2.59 -4.60", "O 0.42 1.67 -3.40", "O -3.14 4.73 -3.37", "O -0.50 -0.62 -4.40", "O -4.11 -0.07 -4.95", "O -2.55 1.53 -6.33", "O -5.75 4.50 -3.71", "H 0.11 -3.62 -1.90", "O -7.47 0.56 -3.89", "Si -8.33 1.92 -3.74", "O -0.75 -3.75 -2.31", "Si -4.58 -1.21 -3.86", "O -9.86 1.57 -4.13", "O 1.69 -1.84 -3.80"]}, "run_times": ["the ground state of a slab in VASP, in PBEsol and then r²SCAN and then HSE06, with its answer to a field (119 atoms): 1,734 s on 16 vCPUs (Intel Xeon).", "a core hole of a slab in VASP, in PBEsol and then r²SCAN and then HSE06, 8 runs (119 atoms): 1,101 to 2,405 s each on 16 vCPUs (AMD EPYC, Intel Xeon)."]}